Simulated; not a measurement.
{"formula": "BaSrMgAl", "space_group": "F-43m", "property": "orbital make-up of the electronic states", "method": {"name": "r²SCAN, with Löwdin's projections of the states", "program": "our DFT code", "known_error": "In our tests on 61 crystals, our DFT code and VASP agreed within 0.05 eV on a centre and 1 point on a share nine times in ten, but another choice of orbitals often changes a share by 10 to 60% of itself, and typically moves a centre by 0.1 eV, or by 0.3 for an early metal's d and 0.7 for a metal's p."}, "notes": ["Our DFT code projects the states on free atoms' orbitals, made orthogonal by Löwdin's method, and our own script averages over energy, so counts and shares are approximate.", "A shell's centre is the mean energy of the middle 80% of its filled states, over all its element's atoms, and its marks are the means around their 10% and 90% points. Its count includes its share of the bonds, so a formally empty shell has one too.", "Energies are from the Fermi level, and states are counted down to −17 eV. A shell may have gaps between its marks, so its centre is a mean and needn't be a level. Weight in a distant band can pull a mark far out, and the centre too.", "Densities of states are of both spins, and are converged to about 5%, except beside narrow peaks and in dips. Those at the Fermi level are averaged over about 0.1 eV, so beside a steep edge they take in its tail.", "The rest of the states lies in shells that aren't named, such as most elements' outer s, or in no orbital, as between the atoms. Most metals' empty p shells aren't projected on, so their neighbours' counts and shares take in part of that weight.", "The empty d shells of Ba and Sr are projected on for the shares, and not for the counts.", "The d shells of Ba and Sr are wide enough to take in part of the neighbours' states, so their weight at the Fermi level can be too high.", "These states are calculated without spin–orbit coupling, which would split Ba 5p."], "values": {"filled_shells": {"Ba 5p": {"electrons_per_atom": 6.0, "centre_eV": -13.76, "lower_mark_eV": -13.8, "upper_mark_eV": -13.7}, "Al 3p": {"electrons_per_atom": 3.3, "centre_eV": -0.81, "lower_mark_eV": -2.4, "upper_mark_eV": -0.1}}, "states_at_the_fermi_level_per_eV_per_atom": 0.93, "mean_states_per_eV_per_atom_in_ranges_from_the_fermi_level": {"−1.5 to 0 eV": 0.77, "−0.3 to 0 eV": 0.88, "0 to 0.3 eV": 0.6, "0 to 1.5 eV": 0.58}, "shares_at_the_fermi_level_percent": {"Al 3p": 47, "Ba 5d": 21, "Sr 4d": 18, "the rest": 14}, "states_at_the_fermi_level_per_eV_per_atom_of_its_element": {"Ba 5d": 0.79, "Sr 4d": 0.67, "Al 3p": 1.76}}, "structure": {"cell": {"a": 8.306}, "sites": [["Ba", "4a", 0, 0, 0], ["Sr", "4b", 0.5, 0.5, 0.5], ["Mg", "4c", 0.25, 0.25, 0.25], ["Al", "4d", 0.75, 0.75, 0.75]], "relaxed_in": "r²SCAN", "starting_structure": "a calculated one from the Alexandria database"}, "ground_state": {"method": "r²SCAN", "program": "our DFT code", "energy_above_hull_meV_per_atom": 103, "magnetic_order": "none"}, "notes_on_the_results": {"notes": ["Within 1.5 eV of the Fermi level the density of states, per eV and atom and averaged over about 0.1 eV, is highest (1.13) at −0.75 eV. It stays above half of that from −1.03 to +0.18 eV. Within 1.5 eV of the Fermi level it is lowest (0.26) at +0.40 eV."]}, "run_times": {"this_property": ["Our DFT code, r²SCAN single point with density of states, 2 runs (4 atoms, 8×8×8 k-mesh, 14×14×14 k-mesh for the density of states): 11 to 12 s each on 4 vCPUs (AMD EPYC).", "Of these, the runs added for the analysis of the shells (methods run: r²SCAN) used 44 vCPU-seconds.", "Of these, the runs added for the analysis of the Fermi level (methods run: r²SCAN) used 48 vCPU-seconds.", "A calculation may also rest on runs that weren't added for it."]}}